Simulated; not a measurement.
{"formula": "TaCoGe", "space_group": "Pnma", "property": "surface energy and work function", "of": {"face": "(1 0 0)", "termination": "Ta, with Co at 0.75 Å beneath it as cut"}, "method": {"name": "r²SCAN on a slab", "program": "dft", "known_error": "In our r²SCAN tests, work functions were 0.2 eV too low on average and up to 0.7 (37 faces of 16 crystals), and five elements' mean surface energies within 21% of measurement; compounds' are untested."}, "notes": ["The slab has no spin, so any moment that Co would take up at the face is left out.", "The surface stress is rough: in our test on one face of a metal, it went from 0.8 to 1.9 N/m with the mesh and the thickness.", "The cut breaks 22.8 Ta–Co (2.77 to 2.96 Å), 15.2 Ta–Ge (2.64 Å), 15.2 Ta–Ta (3.20 to 3.28 Å), 7.6 Co–Co (2.71 Å) and 7.6 Co–Ge (2.35 Å) bonds per nm², for the two new faces together.", "The slab is bare and stoichiometric. A learned potential (PET-OMat) chose its cut and starting positions, from which r²SCAN relaxed it. A reconstruction may have been missed, and no other thickness was tried.", "The values leave out spin–orbit coupling.", "The remaining notes are on the crystal's structure and ground state.", "A real form can lie above another if it is made at high pressure or temperature. DFT can also misrank two forms, as r²SCAN puts rutile above anatase, and hcp Co above bcc.", "r²SCAN puts the magnetic metals Cr, Fe and Co too low in energy beside many of their compounds, so one that has been made can seem unstable, most of all where that element is among its competing phases."], "caution": "Some of these results are doubtful; see the notes after them.", "values": {"surface_energy_J_per_m2": 2.66, "work_function_eV": 4.02, "tensile_surface_stress_averaged_over_directions_N_per_m": -1.6, "outer_atoms_move_out_from_slab_middle_A": {"Ta": -0.49}}, "structure": {"cell": {"a": 6.278, "b": 3.718, "c": 7.081}, "sites": [["Ta", "4c", 0.0205, 0.25, 0.1832], ["Co", "4c", 0.1394, 0.25, 0.5634], ["Ge", "4c", 0.2695, 0.25, 0.8819]], "relaxed_in": "r²SCAN", "starting_structure": "a calculated one from the Materials Project", "slab": {"atoms": 48, "thickness_A": 12.6, "surface_cell": {"a": 7.08, "b": 7.44, "gamma": 90.0}}}, "ground_state": {"method": "r²SCAN", "program": "dft", "energy_above_hull_meV_per_atom": 111, "magnetic_order": "none"}, "notes_on_the_results": {"notes": ["Relaxing doubles the face's cell.", "It moves Ge atoms by up to 1.6 Å, so the values are of a face that has rearranged, and may no longer end as it was cut.", "The remaining notes are on the crystal's structure and ground state.", "The crystal lies 111 meV per atom above another structure of this formula, one from Alexandria in space group F-43m."]}, "run_times": {"this_property": ["The learned potential PET-OMat, first guess at the structure, which DFT may not use (12 atoms): 11 s on 4 vCPUs (AMD EPYC).", "The learned potential PET-OMat, screening and relaxations of candidate slabs, 3 runs (at most 112 atoms): from 50 s (1 face) to 3.8 min (13 faces) on 16 vCPUs, summing to 6.0 min.", "r²SCAN relaxation in a fixed cell, 3 runs (cell with vacuum): from 38 s (24 atoms, 60 k-points, 5 steps) to 1.9 min (48 atoms, 30 k-points, 6 steps) on 16 vCPUs (AMD EPYC), summing to 4.2 min.", "r²SCAN single point, 6 runs: from 21 s (12 atoms, 1,350 k-points) to 2.2 min (48 atoms, 64 k-points, cell with vacuum) on 16 vCPUs (AMD EPYC), summing to 6.2 min.", "Together these used 4.4 vCPU-hours.", "These runs were for 3 cuts of its faces together."]}}